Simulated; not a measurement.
{"formula": "SnSi2As4", "space_group": "P-42m", "property": "piezoelectric response", "method": {"name": "r²SCAN, from the Berry phases and stresses of strained cells, the Born charges and the vibrations at Γ, at 0 K", "program": "dft", "known_error": "In our tests of r²SCAN on three crystals like wurtzite, d₃₃ was 2 to 20% from the measured one, and a soft crystal's coefficients, or those whose electrons' and atoms' parts largely cancel, can be much further off."}, "notes": ["The values leave out spin–orbit coupling."], "caution": "Some of these results are doubtful; see the notes after them.", "values": {"largest_longitudinal_e_C_per_m2": null, "largest_longitudinal_d_pC_per_N": null, "largest_shear_d_pC_per_N": null, "size_of_hydrostatic_d_pC_per_N": null, "largest_longitudinal_g_mV_m_per_N": null, "largest_thickness_coupling_k2_percent": null, "largest_shear_thickness_coupling_k2_percent": null, "largest_clamped_film_e31f_C_per_m2": null, "largest_harvesting_figure_GPa": null, "e_C_per_m2": null, "d_pC_per_N": null}, "structure": {"cell": {"a": 5.406, "c": 5.717}, "sites": [["Sn", "1a", 0, 0, 0], ["Si", "2f", 0.5, 0, 0.5], ["As", "4n", 0.2889, 0.2889, 0.2479]], "relaxed_in": "r²SCAN", "starting_structure": "a calculated one from the Alexandria database"}, "ground_state": {"method": "r²SCAN", "program": "dft", "energy_above_hull_meV_per_atom": 69, "magnetic_order": "none"}, "notes_on_the_results": {"notes": ["Those differ slightly, which adds to the error of any difference between the runs, and can by itself fail a check.", "No reliable coefficients were found. A strained cell's Berry phase couldn't be found, as happens where a gap nearly closes.", "Its numbers would have been too unsure to count in any case. In r²SCAN the gap is only 0.08 eV, under our limit of 0.1 eV, below which the response to a field may not be converged.", "The remaining notes are on the crystal's structure and ground state.", "In r²SCAN, a gap as narrow as this crystal's is often half the real one, or less."]}, "run_times": {"this_property": ["r²SCAN DFPT Γ-point phonons, permittivity and Born charges with their ground state (7 atoms, 250 k-points, further k-points of its own for the field's response): 92 s on 16 vCPUs (Intel Xeon).", "r²SCAN single point with Berry-phase polarisation (7 atoms, 648 k-points): 98 s on 4 vCPUs (Intel Xeon).", "r²SCAN single point with Berry-phase polarisation (7 atoms, 648 k-points): 43 s on 16 vCPUs (Intel Xeon).", "r²SCAN single point with Berry-phase polarisation (7 atoms, 648 k-points): 22 s on 16 vCPUs (Intel Xeon).", "r²SCAN single point with Berry-phase polarisation, stopped by an error, 2 runs (7 atoms, 648 k-points): 23 to 35 s each on 16 vCPUs (Intel Xeon).", "Together these used 64 vCPU-minutes."]}}